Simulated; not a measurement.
{"formula": "CsRbPuO3", "space_group": "C2/c", "property": "electric field gradients and quadrupole couplings", "method": {"name": "r²SCAN+U (U = 1 eV on Pu)", "program": "dft", "known_error": "In our tests on 74 crystals, none a known magnet or with a U, 83 quadrupole couplings lay typically 10% from the measured ones, but small ones can be far off, and in four salts with nearly degenerate d orbitals Fe's Mössbauer splittings were mostly 1.6 to 3 times too large."}, "notes": ["The gradients are for atoms at rest. Vzz is the tensor's principal value of largest size. A coupling is the size of eQVzz/h, for the isotope's tabulated quadrupole moment Q (Stone, IAEA, INDC(NDS)-0833, 2021). A site's number counts its element's sites in the structure's order.", "Spin–orbit coupling is left out, which can move the gradients at and beside Pu. In our tests it moved some heavy elements' by next to nothing, and Bi's in Bi₂Se₃ by over half.", "The gradients are those of the magnetic state, whose order, uneven filling of the orbitals or slight distortion can give a site a gradient or an asymmetry that the structure's symmetry forbids. Where it makes a site's atoms differ, the largest is given. An NQR line leaves out the hyperfine field of that order, which would split it.", "The remaining notes are on the crystal's structure and ground state.", "r²SCAN+U can choose the wrong magnetic order, or give one to a crystal that really has none."], "caution": "The crystal's structure or ground state is in some doubt; see the notes after the results.", "values": {"sites": {"Cs": {"Vzz_1e21_V_per_m2": 13.0, "asymmetry": 0.16, "isotope": "133Cs", "quadrupole_coupling_size_MHz": 1.08, "highest_NQR_line_MHz": 0.231}, "Rb": {"Vzz_1e21_V_per_m2": -5.66, "asymmetry": 0.05, "Vzz_axis": "towards a neighbouring O", "isotope": "87Rb", "quadrupole_coupling_size_MHz": 18.3, "highest_NQR_line_MHz": 9.13}, "Pu": {"Vzz_1e21_V_per_m2": null}, "O1": {"Vzz_1e21_V_per_m2": 4.0, "asymmetry": 0.72, "isotope": "17O", "quadrupole_coupling_size_MHz": 2.48, "highest_NQR_line_MHz": 0.686}, "O2": {"Vzz_1e21_V_per_m2": 1.18, "asymmetry": 0.39, "isotope": "17O", "quadrupole_coupling_size_MHz": 0.733, "highest_NQR_line_MHz": 0.214}}}, "structure": {"cell": {"a": 6.968, "b": 13.938, "c": 6.14, "beta": 100.84}, "sites": [["Cs", "4e", 0, 0.09, 0.25], ["Rb", "4e", 0, 0.726, 0.25], ["Pu", "4e", 0, 0.442, 0.25], ["O", "4e", 0, 0.2939, 0.25], ["O", "8f", 0.1802, 0.4625, 0.9863]], "relaxed_in": "r²SCAN+U (U = 1 eV on Pu)", "starting_structure": "a calculated one from the Alexandria database"}, "ground_state": {"method": "r²SCAN+U", "program": "dft", "energy_above_hull_meV_per_atom": 78, "magnetic_order": "ferromagnetic", "kind_of_order_is_decided_in_this_method": false}, "notes_on_the_results": {"notes": ["In 10²¹ V/m², Vzz comes out as +56.7 (asymmetry 0.08) at Pu. That isn't given as a value, since the f shell may be partly filled, and this calculation can't be relied on for which of its orbitals are filled.", "The remaining notes are on the crystal's structure and ground state.", "The ground state's moments on plutonium are the spins alone, without the orbital moments that spin–orbit coupling brings. The real moments on plutonium, and their order, may be quite different, or they may vanish.", "The magnetic order is undecided, since the lowest states are too close to rank with confidence.", "The electrons with a U may settle in several states, and this is the lowest that a search found in this cell."]}, "run_times": {"this_property": ["r²SCAN+U single point with electric field gradients (12 atoms, 160 k-points, spin-polarised): 55 s on 16 vCPUs (Intel Xeon)."]}}